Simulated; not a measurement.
{"formula": "Sc2Rh3In", "space_group": "P4/mmm", "property": "orbital make-up of the electronic states", "method": {"name": "r²SCAN, with Löwdin's projections of the states", "program": "our DFT code", "known_error": "In our tests on 61 crystals, our DFT code and VASP agreed within 0.05 eV on a centre and 1 point on a share nine times in ten, but another choice of orbitals often changes a share by 10 to 60% of itself, and typically moves a centre by 0.1 eV, or by 0.3 for an early metal's d and 0.7 for a metal's p."}, "notes": ["Our DFT code projects the states on free atoms' orbitals, made orthogonal by Löwdin's method, and our own script averages over energy, so counts and shares are approximate.", "A shell's centre is the mean energy of the middle 80% of its filled states, over all its element's atoms, and its marks are the means around their 10% and 90% points. Its count includes its share of the bonds, so a formally empty shell has one too.", "Energies are from the Fermi level, and states are counted down to −12 eV, or −17 for Sc 3d, In 5s and In 5p. A shell may have gaps between its marks, so its centre is a mean and needn't be a level. Weight in a distant band can pull a mark far out, and the centre too.", "Densities of states are of both spins, and are converged to about 5%, except beside narrow peaks and in dips. Those at the Fermi level are averaged over about 0.1 eV, so beside a steep edge they take in its tail.", "The rest of the states lies in shells that aren't named, such as most elements' outer s, or in no orbital, as between the atoms. Most metals' empty p shells aren't projected on, so their neighbours' counts and shares take in part of that weight.", "The d shell of Sc is wide enough to take in part of the neighbours' states, so its weight in the filled states and at the Fermi level can be too high.", "These states are calculated without spin–orbit coupling, which would split In 5p."], "caution": "The crystal's structure or ground state is in some doubt; see the notes after the results.", "structure": {"cell": {"a": 3.224, "c": 9.511}, "sites": [["Sc", "2g", 0, 0, 0.1681], ["Rh", "1c", 0.5, 0.5, 0], ["Rh", "2h", 0.5, 0.5, 0.3308], ["In", "1b", 0, 0, 0.5]], "relaxed_in": "r²SCAN", "starting_structure": "a calculated one from the Alexandria database"}, "values": {"filled_shells": {"Sc 3d": {"electrons_per_atom": 1.7, "centre_eV": -2.64, "lower_mark_eV": -4.1, "upper_mark_eV": -0.7}, "Rh 4d": {"electrons_per_atom": 8.5, "centre_eV": -2.74, "lower_mark_eV": -4.1, "upper_mark_eV": -1.5}, "In 5s": {"electrons_per_atom": 1.0, "centre_eV": -6.82, "lower_mark_eV": -8.9, "upper_mark_eV": -3.0}, "In 5p": {"electrons_per_atom": 2.1, "centre_eV": -3.85, "lower_mark_eV": -7.1, "upper_mark_eV": -1.0}}, "states_at_the_fermi_level_per_eV_per_atom": 0.3, "mean_states_per_eV_per_atom_in_ranges_from_the_fermi_level": {"−1.5 to 0 eV": 0.41, "−0.3 to 0 eV": 0.3, "0 to 0.3 eV": 0.3, "0 to 1.5 eV": 0.59}, "shares_at_the_fermi_level_percent": {"Rh 4d": 43, "Sc 3d": 31, "In 5p": 11, "In 5s": 1, "the rest": 14}, "states_at_the_fermi_level_per_eV_per_atom_of_its_element": {"Sc 3d": 0.28, "Rh 4d": 0.26, "In 5s": 0.02, "In 5p": 0.19}}, "ground_state": {"method": "r²SCAN", "program": "our DFT code", "energy_above_hull_meV_per_atom": 59, "magnetic_order": "none"}, "notes_on_the_results": {"notes": ["Within 1.5 eV of the Fermi level the density of states, per eV and atom and averaged over about 0.1 eV, is highest (0.99) at the upper end of that range. Within 1.5 eV of the Fermi level it is lowest (0.25) at +0.05 eV.", "The remaining notes are on the crystal's structure and ground state.", "Another structure of this formula, one from Alexandria in space group P-3m1, lies 51 meV per atom below the crystal."]}, "run_times": {"this_property": ["Our DFT code, r²SCAN single point with density of states (6 atoms, 484 k-points, 2,800-point k-mesh for the density of states): 49 s on 4 vCPUs (Intel Xeon)."]}}